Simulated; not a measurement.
{"formula": "Ba(N3)2", "space_group": "P2_1/m", "property": "the electronic and static permittivities, Born charges and optical vibrations at Γ", "method": {"name": "the dielectric response, starting from the crystal as relaxed in r²SCAN+D4", "program": "our DFT code", "run_in": "r²SCAN+D4", "as_run": ["Our DFT code calculated the response to a field by perturbation theory in r²SCAN, and the vibrations at Γ from displacements in r²SCAN+D4, for the relaxed crystal."], "by_quantity": ["birefringence: r²SCAN, of the electrons alone, at long wavelengths; in size", "electronic permittivity: r²SCAN", "refractive index: r²SCAN, of the electrons alone, at long wavelengths"], "in_general": "Perturbation theory gives the electronic permittivity and, except in most magnets, the Born charges. Where it can't take the ground state's functional, another stands in. Harmonic vibrations give the ions' part. Against measurements, r²SCAN's electronic permittivity was typically 5% off (HSE06's 2%), at worst 31% high or 66% low, and the top frequency 3%. Across 120 crystals, r²SCAN's static permittivity was typically 4% off below 20, and 21% above. Our DFT code gives the electrons' response and force constants. A repeat uses VASP. Our own scripts take slopes where runs give only forces or Berry phases, impose symmetry and sum rules, find the modes, and apply Gonze and Lee's formulas."}, "notes": ["Our DFT code calculated the response to a field by perturbation theory in r²SCAN, and the vibrations at Γ from displacements in r²SCAN+D4, for the relaxed crystal."], "values": {"electronic_permittivity": "2.95 (in r²SCAN)", "static_permittivity": 6.8, "refractive_index": "1.719 (in r²SCAN)", "birefringence": "0.313 (in r²SCAN)", "lowest_optical_vibration_at_Γ_in_cm⁻¹": 43, "highest_vibration_at_Γ_without_the_longitudinal_shift_in_cm⁻¹": 2200, "highest_vibration_at_Γ_with_the_longitudinal_shift_in_cm⁻¹": 2243}, "structure": {"cell": {"a": 5.437, "b": 4.368, "c": 9.599, "beta": 99.33}, "sites": [["Ba", "2e", 0.1714, 0.25, 0.2171], ["N", "2e", 0.1384, 0.25, 0.9034], ["N", "2e", 0.3512, 0.25, 0.8926], ["N", "2e", 0.5625, 0.25, 0.8846], ["N", "2e", 0.708, 0.25, 0.3331], ["N", "2e", 0.7417, 0.25, 0.457], ["N", "2e", 0.7748, 0.25, 0.581]], "relaxed_in": "r²SCAN+D4", "starting_structure": "a measured one from the Crystallography Open Database"}, "notes_on_the_results": {"notes": ["Electronic permittivity ε∞, with the ions held: 2.36 along b, and from 3.07 to 3.42 in the plane of a and c, with a mean of 2.95. Well below the gap and above the vibrations, the mean gives a refractive index of 1.719, and the birefringence is 0.313.", "Born charges in e, as means over directions, with their range over an element's sites: Ba +2.87, N −1.55 to +1.35.", "Static permittivity, with the ions free and the cell held: 5.21 along b, and from 7.25 to 8.01 in the plane of a and c, with a mean of 6.82. Of the 3.87 that the ions add to the mean, 1.18 comes from the vibration at 146 cm⁻¹ (kinetic energy 71% N and 29% Ba), 1.16 from that at 124 cm⁻¹ (66% N and 34% Ba) and 0.46 from that at 119 cm⁻¹ (81% N and 19% Ba). The lowest vibration that adds 0.1 or more is at 104 cm⁻¹ (95% N), and adds 0.14. The polar vibrations' mean frequency, weighted by what each adds and taken over inverse squares, is 139 cm⁻¹.", "Optical vibrations at Γ, without the longitudinal shift, run from 43 to 2200 cm⁻¹, and number 39. The lowest one's kinetic energy is 72% Ba and 28% N, and the highest one's 100% N. With the field that a long polar wave brings, the highest frequency in any direction is 2243 cm⁻¹."]}, "run_times": {"this_calculation": ["Our DFT code, r²SCAN+D4 finite-difference Γ-point phonons with their ground state (14 atoms, 48 k-points): 2.9 min on 16 vCPUs (Intel Xeon).", "Our DFT code, r²SCAN DFPT permittivity and Born charges with their ground state (14 atoms, 48 k-points): 62 s on 16 vCPUs (Intel Xeon).", "Together these used 63 vCPU-minutes."]}}